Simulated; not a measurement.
{"formula": "ErSi2", "space_group": "P6/mmm", "property": "relaxed structure and ground state", "method": {"name": "MS2", "program": "VASP 6.6.1", "in_general": "The crystal is relaxed with density functional theory in VASP, a plane-wave PAW code, using MS2, a meta-GGA functional, with spin. DFT starts from a learned potential's guess (PET-MAD or PET-OMat) where that lies near the starting structure, and from the starting structure too where the guess goes far. A few collinear magnetic orders are tried wherever a moment survives, and the relaxation keeps the starting symmetry unless such an order lowers it. All this is at 0 K, for perfectly ordered crystals, without zero-point energy, spin–orbit coupling, a Hubbard U or long-range dispersion forces. VASP gives the energies, forces and stresses, and our own optimiser moves the atoms and the cell, with the stress corrected for the finite cutoff. In our tests, runs on one structure settled in states up to 0.17 eV per atom apart, and volumes were up to 8% too small.", "caveats": ["Holding 4f in the core can leave false steps in formation energy against La and Lu, which keep it in the valence. We haven't measured them in MS2. A frozen 4f shell overstates the lanthanides' contraction. In our r²SCAN tests against measured cells, insulators' volumes were typically 2% too large with Pr or Nd and 1 to 2% too small with Dy to Tm, against 0.5% too large with Y, La or Lu.", "The real crystal lacks some of its Si. This is the ideal structure, with none missing.", "Our PAW files hold the 4f electrons of Er in the core, as those of a trivalent ion, so its 4f moments and levels are left out unless a method treats that shell by name."]}, "notes": ["Er is calculated as trivalent, with its 4f electrons held in the core, so their moment and levels are left out.", "Holding 4f in the core can leave false steps in formation energy against La and Lu, which keep it in the valence. We haven't measured them in MS2. A frozen 4f shell overstates the lanthanides' contraction. In our r²SCAN tests against measured cells, insulators' volumes were typically 2% too large with Pr or Nd and 1 to 2% too small with Dy to Tm, against 0.5% too large with Y, La or Lu."], "structure": {"cell": {"a": 4.002, "c": 3.89}, "sites": [["Er", "1a", 0, 0, 0], ["Si", "2d", "1/3", "2/3", 0.5]], "relaxed_in": "MS2", "starting_structure": "a calculated one from the Materials Project", "before_relaxation": {"space_group": "P6/mmm", "cell": {"a": 4.07, "c": 3.862}, "sites": [["Er", "1a", 0, 0, 0], ["Si", "2d", "1/3", "2/3", 0.5]]}}, "values": {"volume_Å3_per_atom": 17.99, "density_g_per_cm3": 6.87, "formation_energy_eV_per_atom": -0.372, "band_gap_eV": 0.0, "magnetic_order_without_4f_moments": "none"}, "notes_on_the_results": {"notes": ["Relaxed ErSi₂: space group P6/mmm, 3 atoms in the primitive cell, 17.99 Å³ per atom, 6.87 g/cm³", "Neighbours: Er has 12 Si at 3.02 Å. Si has 3 Si at 2.31 Å and 6 Er at 3.02 Å. The shortest Er–Er distance is 3.89 Å.", "Formation energy: −0.372 eV per atom, from hcp Er (space group P6_3/mmc) and Si (space group Fd-3m).", "Magnetism: no moments. No lower state came from starting with parallel spins. Er's 4f moment is left out, since its 4f electrons are held in the core.", "Band gap (MS2): none, so it is a metal. The density of states at the Fermi level, averaged over about 0.1 eV, is 0.56 per eV per atom."]}, "run_times": {"this_calculation": ["The learned potential PET-OMat, first guess at the structure, which DFT may not use (3 atoms): 8 s on 4 vCPUs (AMD EPYC).", "VASP, MS2 single point, 3 runs (3 atoms, light settings): from 14 s (8×8×8 k-mesh) to 27 s (8×8×8 k-mesh, spin-polarised) on 4 vCPUs (AMD EPYC), summing to 62 s.", "The learned potential PET-OMat, finite-difference Hessian to precondition DFT's relaxation, 2 runs (3 atoms): 10 to 12 s each on 4 vCPUs (Intel Xeon).", "VASP, MS2 relaxation, 2 runs (3 atoms): 58 s (8×8×8 k-mesh, 4 steps) and 1.8 min (2,366 k-points, 3 steps) on 4 vCPUs (AMD EPYC).", "VASP, MS2 single point with band energies (3 atoms, 10×10×10 k-mesh, bands at 188 k-points): 76 s on 4 vCPUs (AMD EPYC).", "Together these used 22 vCPU-minutes."]}}